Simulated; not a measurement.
{"formula": "W2CoIr5", "space_group": "Amm2", "property": "magnetocrystalline anisotropy and orbital moments", "method": {"name": "r²SCAN with spin–orbit coupling, in the projected form, by second variation, summed by tetrahedra", "program": "dft", "known_error": "On 20 ferromagnetic metals in our tests, given their measured structures and orders, it had the measured easy direction for 16 and the anisotropy constant within a factor of two for 10, but another order can reverse its sign. r²SCAN has no unique form for spins that can tilt. On 60 random magnets with small cells, in the DFT code but with smearing, older PAW data and coarser k-meshes, the spin–orbit part in its multicollinear form, which we trust less, differed from the projected form's by a median of 21%, and had the other sign for 6. In the projected form, second variation came within 10% of self-consistent runs for 56 of the 58 of those that had both."}, "notes": ["With so heavy an element, second variation can be a third off a self-consistent result.", "The anisotropy is for 0 K, and includes the dipolar energy. We haven't tested the orbital moments against measurements.", "An element's sites are numbered as they come in the structure.", "The remaining notes are on the crystal's structure and ground state.", "r²SCAN puts the magnetic metals Cr, Fe and Co too low in energy beside many of their compounds, so one that has been made can seem unstable, most of all where that element is among its competing phases.", "r²SCAN can give a metal moments that are too large, or that the real one lacks, and can choose the wrong order."], "structure": {"cell": {"a": 4.364, "b": 5.468, "c": 9.454}, "sites": [["W", "2a", 0, 0, 0], ["W", "2b", 0.5, 0, 0.3375], ["Co", "2a", 0, 0, 0.5002], ["Ir", "2b", 0.5, 0, 0.8307], ["Ir", "4d", 0, 0.2485, 0.7522], ["Ir", "4e", 0.5, 0.2467, 0.5793]], "relaxed_in": "r²SCAN", "starting_structure": "a calculated one from the Open Quantum Materials Database"}, "values": {"anisotropy_constant_MJ_per_m3": 2.02, "anisotropy_energy_meV_per_magnetic_atom": 1.4, "easy_axis": "b", "hard_axis": "c", "direction_is_clear_of_the_k_point_error": true, "orbital_moments_μB": {"spins along b": {"W2": 0.005, "Co": 0.059, "Ir1": 0.001, "Ir2": 0.013, "Ir3": 0.006}, "spins along a": {"W2": 0.001, "Co": 0.075, "Ir1": 0.005, "Ir2": 0.008, "Ir3": 0.001}}}, "ground_state": {"method": "r²SCAN", "program": "dft", "energy_above_hull_meV_per_atom": 18, "magnetic_order": "antiferromagnetic"}, "notes_on_the_results": {"notes": ["In the calculated order, spins are parallel out to 4.36 Å, and opposed in 2/3 of the Co–Co pairs at 5.46 Å and in 2/3 at 6.99 Å. The real crystal's pattern can be another.", "Spin–orbit coupling is added to the collinear state by second variation. In r²SCAN the spin moments within atomic spheres are Co ±1.68, Ir1 ±0.06, Ir2 ±0.04, Ir3 ±0.07 μB.", "The easiest direction is b. Spins along a cost 1.42 meV per magnetic atom more, and along c, the hardest, 2.06. The barrier between the first two is K = 2.02 MJ/m³, to within about 0.20 from the k-points and how they are summed.", "In meV per magnetic atom, the energy along a less that along b is made of +1.15 from spin–orbit coupling in second variation with smearing, +0.28 from removing the smearing and +0.00 from the dipolar fields between the atoms (without a sample's shape). Half the change in each element's spin–orbit energy is W +0.88, Co −0.11, Ir +0.19. That splits what two elements cause together equally between them, and would add up to the first part if second order were exact.", "Orbital moments are means over a site's atoms, projected on orthogonalised (Löwdin) atomic orbitals, in second variation, and positive where parallel to the atom's spin.", "The dipolar part is summed over the spin density of the run without spin–orbit coupling. It leaves out each atom's field on itself, taking an atom to be all the points that lie nearest to it.", "In its projected form, r²SCAN sees the spin density only along the direction that is being tested, so a tilt of the spins away from that direction has no exchange field.", "The finest k-mesh has 5,832 points. The directions' energies are summed on it by tetrahedra, which have no smearing but converge more slowly with the k-mesh. The density, the spin and orbital moments and the elements' shares have a Gaussian smearing of 0.1 eV. The PAW data and the cutoff, of 627 eV, are the defaults of the DFT code."]}, "run_times": {"this_property": ["r²SCAN single point (16 atoms, 216 k-points, spin-polarised): 25 s on 8 vCPUs (Intel Xeon).", "NumPy and SciPy, dipolar sum over the spin density: 4 s on 8 vCPUs (Intel Xeon).", "r²SCAN single point with force-theorem magnetic anisotropy, continued from the converged state, 2 runs (16 atoms, 216 k-points, spin-polarised): 8.7 min (1,728-point k-mesh for the non-self-consistent bands) and 26 min (5,832-point k-mesh for the non-self-consistent bands) on 8 vCPUs (Intel Xeon).", "Together these used 4.7 vCPU-hours."]}}